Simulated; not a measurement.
{"formula": "Y4PdPt3", "space_group": "Pm", "property": "surface energy and work function", "of": {"face": "(1 0 0)", "terminations": ["YPt, with YPt at 1.14 Å, Y at 2.73 Å and Pt at 2.83 Å beneath it as cut", "Y, with Pd at 0.08 Å beneath it as cut"]}, "method": {"name": "r²SCAN on a slab", "program": "dft", "known_error": "In our r²SCAN tests, work functions were 0.2 eV too low on average and up to 0.7 (37 faces of 16 crystals), and five elements' mean surface energies within 21% of measurement; compounds' are untested."}, "notes": ["The surface stress is rough: in our test on one face of a metal, it went from 0.8 to 1.9 N/m with the mesh and the thickness.", "The cut breaks 12.6 Y–Pt (2.86 to 3.01 Å), 6.3 Pd–Pt (2.87 Å), 6.3 Y–Pd (3.01 to 3.02 Å) and 6.3 Y–Y (3.69 Å) bonds per nm², for the two new faces together.", "The slab's two sides differ, so its energy and stress are their means, and any pair of numbers is in the order of the terminations.", "The slab is bare and stoichiometric. A learned potential (PET-OMat) chose its cut and starting positions, from which r²SCAN relaxed it, with its middle held. A reconstruction may have been missed, and no other thickness was tried.", "The values leave out spin–orbit coupling."], "values": {"mean_surface_energy_J_per_m2": 1.29, "work_function_eV": [3.21, 3.15], "mean_tensile_surface_stress_averaged_over_directions_N_per_m": 1.6, "outer_atoms_move_out_from_slab_middle_A": [{"Y": -0.12, "Pt": -0.23}, {"Y": -0.12}]}, "structure": {"cell": {"a": 5.55, "b": 4.516, "c": 7.055, "beta": 89.92}, "sites": [["Y", "1a", 0, 0, 0], ["Y", "1a", 0.2136, 0, 0.5017], ["Y", "1b", 0.4966, 0.5, 0.8627], ["Y", "1b", 0.7184, 0.5, 0.3706], ["Pd", "1a", 0.5111, 0, 0.1424], ["Pt", "1a", 0.7003, 0, 0.6415], ["Pt", "1b", 0.0103, 0.5, 0.7286], ["Pt", "1b", 0.2083, 0.5, 0.2248]], "relaxed_in": "r²SCAN", "starting_structure": "a calculated one from the Open Quantum Materials Database", "slab": {"atoms": 24, "thickness_A": 16.6, "surface_cell": {"a": 4.52, "b": 7.05, "gamma": 90.0}}}, "ground_state": {"method": "r²SCAN", "program": "dft", "energy_above_hull_meV_per_atom": 0, "magnetic_order": "none"}, "notes_on_the_results": {"notes": ["Another cut of this face gives 1.26 J/m², as the mean of its two sides."]}, "run_times": {"this_property": ["The learned potential PET-OMat, first guess at the structure, which DFT may not use (8 atoms): 8 s on 4 vCPUs (AMD EPYC).", "The learned potential PET-OMat, screening and relaxations of candidate slabs, 3 runs (at most 112 atoms): from 55 s (1 face) to 2.6 min (15 faces) on 16 vCPUs, summing to 4.6 min.", "r²SCAN relaxation in a fixed cell, 5 runs (cell with vacuum): from 27 s (16 atoms, 56 k-points, 4 steps) to 3.4 min (32 atoms, 28 k-points, 4 steps) on 16 vCPUs, summing to 6.0 min.", "r²SCAN single point, 8 runs: from 38 s (8 atoms, 1,200 k-points) to 2.7 min (32 atoms, 50 k-points, cell with vacuum) on 16 vCPUs (Intel Xeon), summing to 10 min.", "Together these used 5.6 vCPU-hours.", "These runs were for 5 cuts of its faces together."]}}